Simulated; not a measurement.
{"formula": "Zr2AgC", "space_group": "Cmcm", "property": "orbital make-up of the electronic states", "method": {"name": "r²SCAN, with Löwdin's projections of the states", "program": "our DFT code", "known_error": "In our tests on 61 crystals, our DFT code and VASP agreed within 0.05 eV on a centre and 1 point on a share nine times in ten, but another choice of orbitals often changes a share by 10 to 60% of itself, and typically moves a centre by 0.1 eV, or by 0.3 for an early metal's d and 0.7 for a metal's p."}, "notes": ["Our DFT code projects the states on free atoms' orbitals, made orthogonal by Löwdin's method, and our own script averages over energy, so counts and shares are approximate.", "A shell's centre is the mean energy of the middle 80% of its filled states, over all its element's atoms, and its marks are the means around their 10% and 90% points. Its count includes its share of the bonds, so a formally empty shell has one too.", "Energies are from the Fermi level, and states are counted down to −12 eV, or −17 for Zr 4d and C 2p. A shell may have gaps between its marks, so its centre is a mean and needn't be a level. Weight in a distant band can pull a mark far out, and the centre too.", "Densities of states are of both spins, and are converged to about 5%, except beside narrow peaks and in dips. Those at the Fermi level are averaged over about 0.1 eV, so beside a steep edge they take in its tail.", "The rest of the states lies in shells that aren't named, such as most elements' outer s, or in no orbital, as between the atoms. Most metals' empty p shells aren't projected on, so their neighbours' counts and shares take in part of that weight."], "values": {"filled_shells": {"Zr 4d": {"electrons_per_atom": 2.9, "centre_eV": -2.33, "lower_mark_eV": null, "upper_mark_eV": -0.3}, "Ag 4d": {"electrons_per_atom": 9.7, "centre_eV": -5.01, "lower_mark_eV": -5.8, "upper_mark_eV": -4.0}, "C 2p": {"electrons_per_atom": 3.3, "centre_eV": -3.09, "lower_mark_eV": -4.5, "upper_mark_eV": -2.1}}, "states_at_the_fermi_level_per_eV_per_atom": 0.66, "mean_states_per_eV_per_atom_in_ranges_from_the_fermi_level": {"−1.5 to 0 eV": 0.53, "−0.3 to 0 eV": 0.67, "0 to 0.3 eV": 0.47, "0 to 1.5 eV": 0.5}, "shares_at_the_fermi_level_percent": {"Zr 4d": 71, "C 2p": 5, "Ag 4d": 2, "the rest": 23}, "states_at_the_fermi_level_per_eV_per_atom_of_its_element": {"Zr 4d": 0.93, "Ag 4d": 0.052, "C 2p": 0.12}}, "structure": {"cell": {"a": 3.28, "b": 17.525, "c": 4.697}, "sites": [["Zr", "4c", 0, 0.1069, 0.25], ["Zr", "4c", 0, 0.2888, 0.25], ["Ag", "4c", 0, 0.4573, 0.25], ["C", "4c", 0, 0.6962, 0.25]], "relaxed_in": "r²SCAN", "starting_structure": "a calculated one from the Open Quantum Materials Database"}, "ground_state": {"method": "r²SCAN", "program": "our DFT code", "energy_above_hull_meV_per_atom": 2, "magnetic_order": "none"}, "notes_on_the_results": {"notes": ["Part of Zr 4d lies far down, among the s bands, which pull its lower mark down to −6.8 eV, so that isn't given as a value.", "Within 1.5 eV of the Fermi level the density of states, per eV and atom and averaged over about 0.1 eV, is highest (0.81) at +1.30 eV. Within 1.5 eV of the Fermi level it is lowest (0.25) at −1.45 eV."]}, "run_times": {"this_property": ["Our DFT code, r²SCAN single point with density of states (8 atoms, 968 k-points, 5,600-point k-mesh for the density of states): 37 s on 16 vCPUs (AMD EPYC)."]}}